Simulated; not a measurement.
{"formula": "CsRbGeSe2S", "space_group": "C2/m", "property": "effective masses", "method": {"name": "r²SCAN+rVV10 without spin–orbit coupling or phonons, as the bare bands' conductivity masses, averaged over each edge's carriers at 300 K", "program": "The DFT code and BoltzTraP2 26.3.1", "known_error": "In our tests against HSE06 with spin–orbit coupling, r²SCAN's mean masses were 8% off for the electrons of 12 semiconductors and 13% off for the holes of nine, which were mostly too light."}, "notes": ["A carrier's mass is the harmonic mean over directions.", "The distance to the next band is the least at one k-point, among the states within 0.1 eV of the edge.", "Coordinates of k are in the reciprocal axes of the conventional cell.", "The remaining notes are on the crystal's structure and ground state.", "The gap in r²SCAN+rVV10 is typically 20 to 30% too narrow, by our tests."], "structure": {"cell": {"a": 14.084, "b": 7.149, "c": 10.221, "beta": 127.2}, "sites": [["Cs", "4i", 0.2087, 0, 0.8248], ["Rb", "4i", 0.4188, 0, 0.6478], ["Ge", "4i", 0.1171, 0, 0.1833], ["Se", "4i", 0.1107, 0, 0.4019], ["Se", "4i", 0.3028, 0, 0.2431], ["S", "4g", 0, 0.2354, 0]], "relaxed_in": "r²SCAN+rVV10", "starting_structure": "a calculated one from the Open Quantum Materials Database"}, "values": {"electron_mass_mₑ": 1.4, "electron_masses_by_direction_mₑ": {"at 19° from the normal to the bc plane": 0.99, "along b": 1.5, "at 19° from c": 2.4}, "electron_density_of_states_mass_mₑ": 1.4, "effective_density_of_conduction_states_at_300_K_per_cm3": 4.1e+19, "conduction_bottom_at": "zone-boundary point k = (1, 0, −0.5)", "distance_to_the_next_conduction_band_eV": 0.53, "hole_mass_mₑ": 2.5, "hole_masses_by_direction_mₑ": {"along b": 1.4, "at 5° from the normal to the ab plane": 2.9, "at 5° from a": 7.2}, "hole_density_of_states_mass_mₑ": 3.6, "effective_density_of_valence_states_at_300_K_per_cm3": 1.7e+20, "valence_top_at": "Γ", "distance_to_the_next_valence_band_eV": 0.01}, "ground_state": {"method": "r²SCAN+rVV10", "program": "dft", "energy_above_hull_meV_per_atom": 1, "magnetic_order": "none"}, "run_times": {"this_property": ["r²SCAN+rVV10 single point with band energies, 5 runs (12 atoms, 30 k-points): from 12 s (bands at 44 k-points) to 75 s (bands at 320 k-points) on 16 vCPUs (Intel Xeon), summing to 3.2 min.", "BoltzTraP2, band interpolation and Boltzmann transport (12 atoms, 8 bands, 526 irreducible k-points): 5 s on 4 vCPUs (AMD EPYC).", "Together these used 52 vCPU-minutes."]}}